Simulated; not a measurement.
{"formula": "BaPdAg2Ga4", "space_group": "R-3m", "property": "Bader charges", "method": {"name": "r²SCAN, with Bader's analysis of the density", "program": "our DFT code", "known_error": "In our tests on over 100 crystals, our DFT code's and VASP's mean charges of an element differed by 0.01 e in the median, and by about 0.3 e at most, in perchlorates, where our DFT code's match a calculation with all the electrons."}, "notes": ["Sites are numbered by element in the order of the structure's list, and are given only where an element's atoms differ by 0.05 e or more.", "A Bader charge is not an oxidation state: in a salt it's usually smaller, and in an alloy it also counts how the atoms share the space.", "Our own script averages the atoms' charges, and gives any maximum of the density on a bond between two like atoms of a non-metal or metalloid to those atoms.", "Electrons between the atoms, as in an electride, count as an atom's unless the density has a maximum there."], "values": {"mean_charges_e": {"Ba": 1.23, "Pd": -0.63, "Ag": -0.45, "Ga": 0.07}, "charges_of_unlike_sites_e": {"Ga1": 0.31, "Ga2": -0.17}, "mean_basin_volumes_Å3": {"Ba": 29.3, "Pd": 18.2, "Ag": 21.4, "Ga": 18.9}}, "structure": {"cell": {"a": 4.403, "c": 29.622}, "sites": [["Ba", "3a", 0, 0, 0], ["Pd", "3b", 0, 0, 0.5], ["Ag", "6c", 0, 0, 0.2317], ["Ga", "6c", 0, 0, 0.1342], ["Ga", "6c", 0, 0, 0.4095]], "relaxed_in": "r²SCAN", "starting_structure": "a calculated one from the Alexandria database"}, "ground_state": {"method": "r²SCAN", "program": "our DFT code", "energy_above_hull_meV_per_atom": 133, "magnetic_order": "none"}, "run_times": {"this_property": ["Our DFT code, r²SCAN single point with Bader charges (8 atoms, 675 k-points): 38 s on 4 vCPUs (Intel Xeon)."]}}